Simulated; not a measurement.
{"formula": "Rb2Fe(SO4)2·6H2O", "space_group": "P2_1/c", "property": "electric field gradients and quadrupole couplings", "method": {"name": "r²SCAN+U (U = 2.5 eV on Fe)", "program": "dft", "known_error": "In our tests on 74 crystals, none a known magnet or with a U, 83 quadrupole couplings lay typically 10% from the measured ones, but small ones can be far off, and in four salts with nearly degenerate d orbitals Fe's Mössbauer splittings were mostly 1.6 to 3 times too large."}, "notes": ["The gradients are for atoms at rest. Vzz is the tensor's principal value of largest size. A coupling is the size of eQVzz/h, for the isotope's tabulated quadrupole moment Q (Stone, IAEA, INDC(NDS)-0833, 2021). A site's number counts its element's sites in the structure's order.", "The gradients are those of the magnetic state, whose order, uneven filling of the orbitals or slight distortion can give a site a gradient or an asymmetry that the structure's symmetry forbids. Where it makes a site's atoms differ, the largest is given. An NQR line leaves out the hyperfine field of that order, which would split it.", "Our tests had no ²H. Where water or a CH₃, NH₃ or NH₄ group turns, a measured coupling is an average, and can be far smaller.", "The remaining notes are on the crystal's structure and ground state.", "In our tests on oxides, the gap in r²SCAN with a U missed measured ones by 0.5 eV on average, and was about as often too wide as too narrow.", "r²SCAN+U can choose the wrong magnetic order, or give one to a crystal that really has none."], "caution": "Some of these results are doubtful; see the notes after them.", "values": {"sites": {"Rb": {"Vzz_1e21_V_per_m2": -1.55, "asymmetry": 0.89, "Vzz_axis": "at 14° to its shortest bond (to O)", "isotope": "87Rb", "quadrupole_coupling_size_MHz": 5.01, "highest_NQR_line_MHz": 2.82}, "Fe": {"Vzz_1e21_V_per_m2": 17.4, "asymmetry": 0.25}, "H1": {"Vzz_1e21_V_per_m2": 3.31, "asymmetry": 0.11, "isotope": "2H", "quadrupole_coupling_size_MHz": 0.229, "highest_NQR_line_MHz": 0.178}, "H2": {"Vzz_1e21_V_per_m2": 3.21, "asymmetry": 0.11, "isotope": "2H", "quadrupole_coupling_size_MHz": 0.222, "highest_NQR_line_MHz": 0.172}, "H3": {"Vzz_1e21_V_per_m2": 3.52, "asymmetry": 0.11, "isotope": "2H", "quadrupole_coupling_size_MHz": 0.244, "highest_NQR_line_MHz": 0.189}, "H4": {"Vzz_1e21_V_per_m2": 3.33, "asymmetry": 0.11, "isotope": "2H", "quadrupole_coupling_size_MHz": 0.23, "highest_NQR_line_MHz": 0.179}, "H5": {"Vzz_1e21_V_per_m2": 3.13, "asymmetry": 0.13, "isotope": "2H", "quadrupole_coupling_size_MHz": 0.216, "highest_NQR_line_MHz": 0.169}, "H6": {"Vzz_1e21_V_per_m2": 3.27, "asymmetry": 0.13, "isotope": "2H", "quadrupole_coupling_size_MHz": 0.226, "highest_NQR_line_MHz": 0.177}, "S": {"Vzz_1e21_V_per_m2": -0.7, "asymmetry": 0.48, "isotope": "33S", "quadrupole_coupling_size_MHz": 1.18, "highest_NQR_line_MHz": 0.612}, "O1": {"Vzz_1e21_V_per_m2": -12.5, "asymmetry": 0.78, "isotope": "17O", "quadrupole_coupling_size_MHz": 7.72, "highest_NQR_line_MHz": 2.12}, "O2": {"Vzz_1e21_V_per_m2": 13.7, "asymmetry": 0.09, "isotope": "17O", "quadrupole_coupling_size_MHz": 8.46, "highest_NQR_line_MHz": 2.53}, "O3": {"Vzz_1e21_V_per_m2": -12.7, "asymmetry": 0.84, "isotope": "17O", "quadrupole_coupling_size_MHz": 7.84, "highest_NQR_line_MHz": 2.13}, "O4": {"Vzz_1e21_V_per_m2": 13.4, "asymmetry": 0.07, "isotope": "17O", "quadrupole_coupling_size_MHz": 8.32, "highest_NQR_line_MHz": 2.49}, "O5": {"Vzz_1e21_V_per_m2": -12.7, "asymmetry": 0.69, "isotope": "17O", "quadrupole_coupling_size_MHz": 7.86, "highest_NQR_line_MHz": 2.19}, "O6": {"Vzz_1e21_V_per_m2": 13.5, "asymmetry": 0.12, "isotope": "17O", "quadrupole_coupling_size_MHz": 8.38, "highest_NQR_line_MHz": 2.51}, "O7": {"Vzz_1e21_V_per_m2": 13.4, "asymmetry": 0.09, "isotope": "17O", "quadrupole_coupling_size_MHz": 8.31, "highest_NQR_line_MHz": 2.49}}}, "structure": {"cell": {"a": 6.276, "b": 12.413, "c": 9.172, "beta": 105.29}, "sites": [["Rb", "4e", 0.3458, 0.1507, 0.63], ["Fe", "2a", 0, 0, 0], ["H", "4e", 0.0135, 0.6891, 0.6529], ["H", "4e", 0.0786, 0.5996, 0.7778], ["H", "4e", 0.0952, 0.1282, 0.2485], ["H", "4e", 0.3233, 0.097, 0.2166], ["H", "4e", 0.3249, 0.6449, 0.5273], ["H", "4e", 0.3375, 0.5631, 0.3999], ["S", "4e", 0.2712, 0.6377, 0.097], ["O", "4e", 0.0164, 0.1142, 0.8242], ["O", "4e", 0.0576, 0.6749, 0.1208], ["O", "4e", 0.17, 0.1182, 0.1685], ["O", "4e", 0.2332, 0.5726, 0.9577], ["O", "4e", 0.2985, 0.5689, 0.4967], ["O", "4e", 0.3905, 0.57, 0.2271], ["O", "4e", 0.4118, 0.7322, 0.0877]], "relaxed_in": "r²SCAN+U (U = 2.5 eV on Fe)", "starting_structure": "a measured one from the Crystallography Open Database"}, "ground_state": {"method": "r²SCAN+U", "program": "dft", "energy_above_hull_meV_per_atom": 0, "magnetic_order": "ferromagnetic", "kind_of_order_is_decided_in_this_method": false}, "notes_on_the_results": {"notes": ["Where the asymmetry is near 1, Vzz's sign and axis say little.", "The remaining notes are on the crystal's structure and ground state.", "The magnetic order is undecided, since the lowest states are too close to rank with confidence.", "The electrons with a U may settle in several states, and this is the lowest that a search found in this cell."]}, "run_times": {"this_property": ["r²SCAN+U single point with electric field gradients (62 atoms, 63 k-points, spin-polarised): 76 s on 16 vCPUs (AMD EPYC)."]}}